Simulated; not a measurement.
{"formula": "HfZrFeGe2", "space_group": "C2/m", "property": "electric field gradients and quadrupole couplings", "method": {"name": "r²SCAN", "program": "dft", "known_error": "In our tests on 74 crystals, none a known magnet or with a U, 83 quadrupole couplings lay typically 10% from the measured ones, but small ones can be far off, and in four salts with nearly degenerate d orbitals Fe's Mössbauer splittings were mostly 1.6 to 3 times too large."}, "notes": ["The gradients are for atoms at rest. Vzz is the tensor's principal value of largest size. A coupling is the size of eQVzz/h, for the isotope's tabulated quadrupole moment Q (Stone, IAEA, INDC(NDS)-0833, 2021). A site's number counts its element's sites in the structure's order.", "Spin–orbit coupling is left out, which can move the gradients at and beside Hf. In our tests it moved some heavy elements' by next to nothing, and Bi's in Bi₂Se₃ by over half.", "The gradients are those of the magnetic state, whose order, uneven filling of the orbitals or slight distortion can give a site a gradient or an asymmetry that the structure's symmetry forbids. Where it makes a site's atoms differ, the largest is given. An NQR line leaves out the hyperfine field of that order, which would split it.", "The remaining notes are on the crystal's structure and ground state.", "r²SCAN puts the magnetic metals Cr, Fe and Co too low in energy beside many of their compounds, so one that has been made can seem unstable, most of all where that element is among its competing phases.", "A non-collinear magnetic order, of which none was calculated, may be lower.", "r²SCAN can give a metal moments that are too large, or that the real one lacks, and can choose the wrong order."], "caution": "Some of these results are doubtful; see the notes after them.", "values": {"sites": {"Hf": {"Vzz_1e21_V_per_m2": -5.56, "asymmetry": 0.39, "isotope": "177Hf", "quadrupole_coupling_size_MHz": 453, "highest_NQR_line_MHz": 95.6}, "Zr": {"Vzz_1e21_V_per_m2": 3.64, "asymmetry": 0.66, "isotope": "91Zr", "quadrupole_coupling_size_MHz": 15.5, "highest_NQR_line_MHz": 4.33}, "Fe": {"Vzz_1e21_V_per_m2": 2.83, "asymmetry": 0.48}, "Ge1": {"Vzz_1e21_V_per_m2": 7.95, "asymmetry": 0.42, "Vzz_axis": "towards a neighbouring Ge", "isotope": "73Ge", "quadrupole_coupling_size_MHz": 37.7, "highest_NQR_line_MHz": 6.19}, "Ge2": {"Vzz_1e21_V_per_m2": 8.79, "asymmetry": 0.02, "Vzz_axis": "towards a neighbouring Ge", "isotope": "73Ge", "quadrupole_coupling_size_MHz": 41.7, "highest_NQR_line_MHz": 6.94}}}, "structure": {"cell": {"a": 10.06, "b": 3.95, "c": 9.691, "beta": 118.1}, "sites": [["Hf", "4i", 0.0064, 0, 0.33], ["Zr", "4i", 0.1873, 0, 0.1007], ["Fe", "4i", 0.2848, 0, 0.6332], ["Ge", "4i", 0.3544, 0, 0.424], ["Ge", "4i", 0.4798, 0, 0.1225]], "relaxed_in": "r²SCAN", "starting_structure": "a calculated one from the Open Quantum Materials Database"}, "ground_state": {"method": "r²SCAN", "program": "dft", "energy_above_hull_meV_per_atom": 49, "magnetic_order": "antiferromagnetic"}, "notes_on_the_results": {"notes": ["By Löwdin's projections, Ge1's p orbital along the axis of Vzz holds 0.97 electrons, and the two across it 1.13 each on average; Ge2's p orbital along the axis of Vzz holds 0.94 electrons, and the two across it 1.12 each on average. These counts move charge from anions to cations, so they compare only between sites with like neighbours, and to about 0.03 electron. In our tests an imbalance of under 0.2 electron followed the gradient poorly.", "At Hf, Zr and Fe, a coarser mesh of k-points may change the gradient by up to a quarter, or by 0.04 × 10²¹ V/m² where it is small.", "The remaining notes are on the crystal's structure and ground state.", "Against the structure on which the magnetic orders were first compared, the lowest one's relaxation strains the crystal by up to 2.9% and shifts atoms by up to 0.09 Å."]}, "run_times": {"this_property": ["r²SCAN single point with electric field gradients, 2 runs (20 atoms, spin-polarised): 2.8 min (300 k-points) and 7.6 min (576 k-points) on 16 vCPUs (AMD EPYC).", "r²SCAN single point (20 atoms, 400 k-points, spin-polarised): 6.0 min on 16 vCPUs (AMD EPYC).", "Together these used 4.4 vCPU-hours."]}}